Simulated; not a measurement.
{"formula": "VCo8", "space_group": "I4/mmm", "property": "electric field gradients and quadrupole couplings", "method": {"name": "r²SCAN", "program": "dft", "known_error": "In our tests on 74 crystals, none a known magnet or with a U, 83 quadrupole couplings lay typically 10% from the measured ones, but small ones can be far off, and in four salts with nearly degenerate d orbitals Fe's Mössbauer splittings were mostly 1.6 to 3 times too large."}, "notes": ["The gradients are for atoms at rest. Vzz is the tensor's principal value of largest size. A coupling is the size of eQVzz/h, for the isotope's tabulated quadrupole moment Q (Stone, IAEA, INDC(NDS)-0833, 2021). A site's number counts its element's sites in the structure's order.", "The gradients are those of the magnetic state, whose order, uneven filling of the orbitals or slight distortion can give a site a gradient or an asymmetry that the structure's symmetry forbids. Where it makes a site's atoms differ, the largest is given. An NQR line leaves out the hyperfine field of that order, which would split it.", "The remaining notes are on the crystal's structure and ground state.", "r²SCAN puts the magnetic metals Cr, Fe and Co too low in energy beside many of their compounds, so one that has been made can seem unstable, most of all where that element is among its competing phases.", "r²SCAN can give a metal moments that are too large, or that the real one lacks, and can choose the wrong order."], "caution": "Some of these results are doubtful; see the notes after them.", "values": {"sites": {"V": {"Vzz_1e21_V_per_m2": -0.78, "asymmetry": 0.0, "Vzz_axis": "along c", "isotope": "51V", "quadrupole_coupling_size_MHz": 0.975, "highest_NQR_line_MHz": 0.209}, "Co1": {"Vzz_1e21_V_per_m2": 0.84, "asymmetry": 0.94, "isotope": "59Co", "quadrupole_coupling_size_MHz": 8.55, "highest_NQR_line_MHz": 1.66}, "Co2": {"Vzz_1e21_V_per_m2": 0.56, "asymmetry": 0.76, "isotope": "59Co", "quadrupole_coupling_size_MHz": 5.74, "highest_NQR_line_MHz": 1.15}}}, "structure": {"cell": {"a": 7.494, "c": 3.536}, "sites": [["V", "2a", 0, 0, 0], ["Co", "8h", 0.3314, 0.3314, 0], ["Co", "8i", 0.3357, 0, 0]], "relaxed_in": "r²SCAN", "starting_structure": "a calculated one from the Open Quantum Materials Database"}, "ground_state": {"method": "r²SCAN", "program": "dft", "energy_above_hull_meV_per_atom": 44, "magnetic_order": "ferrimagnetic"}, "notes_on_the_results": {"notes": ["By Löwdin's projections, V's d orbitals hold 3.97 electrons, and dxy + dx²−y² − (dxz + dyz)/2 − dz² is −0.03, with z along the axis of Vzz. These counts move charge from anions to cations, so they compare only between sites with like neighbours, and to about 0.03 electron. A positive imbalance makes Vzz more positive, but uneven p orbitals, which aren't counted, often outweigh it.", "At Co1 and Co2, a coarser mesh of k-points may change the gradient by up to a quarter, or by 0.04 × 10²¹ V/m² where it is small.", "Where the asymmetry is near 1, Vzz's sign and axis say little."]}, "run_times": {"this_property": ["r²SCAN single point with electric field gradients, 2 runs (9 atoms, spin-polarised): 66 s (2,187 k-points) and 1.7 min (3,993 k-points) on 16 vCPUs (AMD EPYC).", "r²SCAN single point (9 atoms, 1,029 k-points, spin-polarised): 2.0 min on 4 vCPUs (AMD EPYC).", "Together these used 53 vCPU-minutes."]}}